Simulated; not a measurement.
{"formula": "In3GaO6", "space_group": "Ia-3", "property": "point defect", "of": {"defect": "O vacancy"}, "method": {"name": "HSE06 supercell at one k-point, with the atoms held where r²SCAN left them after a search in PBEsol, and corrected for its size", "program": "VASP 6.6.1, with our DFT code for the band gap and the permittivities, and pydefect 0.10.1 for the correction", "known_error": "Seven anion vacancies' levels were 0.5 eV from measured ones on average."}, "notes": ["Charges from +2 to 0 were calculated, in a supercell of 80 atoms whose images lie 9.9 Å apart. There, at one mean-value k-point, away from Γ, VASP relaxed seven defect structures with PBEsol, and then, with r²SCAN, the best at each charge that the defect held. A relaxation stops, often at its first step in the second functional, once it is predicted to gain under 4 meV more in the first or 8 meV in the second, and that gain is counted. One that runs out of steps may have up to 50 meV left. The size correction (after Kumagai and Oba) uses a static permittivity of 11.2.", "The remaining notes are on the crystal's structure and ground state.", "The gap of an oxide of Zn, Cd, In or tetravalent Sn in r²SCAN is often half the real one."], "caution": "Some of these results are doubtful; see the notes after them.", "structure": {"cell": {"a": 9.935}, "sites": [["In", "24d", 0.2864, 0, 0.25], ["Ga", "8a", 0, 0, 0], ["O", "48e", 0.0868, 0.1331, 0.6291]], "relaxed_in": "r²SCAN", "starting_structure": "an ordered model of a disordered alloy, made by putting other elements into a structure from the Materials Project or the Crystallography Open Database and relaxing it with the learned potential PET-OMat"}, "values": {"host_band_gap_eV": 2.75, "stable_charges": [2, 1, 0], "further_charges_may_be_stable": true, "transition_levels": [{"charges": "+2/+1", "above_valence_band_eV": 2.53, "below_conduction_band_eV": 0.22}, {"charges": "+1/0", "above_valence_band_eV": 2.61, "below_conduction_band_eV": 0.13}]}, "ground_state": {"method": "r²SCAN", "program": "our DFT code", "energy_above_hull_meV_per_atom": 39, "magnetic_order": "none"}, "notes_on_the_results": {"notes": ["VASP then ran HSE06 on three of the defect's structures and on the perfect cell, with the atoms held. Those are the states that were stable in r²SCAN or might become so, and the hybrid hasn't tested any other charge. The valence-band top is the perfect cell's highest level, moved by r²SCAN's step from its k-point to the true top, and the gap of 2.7 eV is HSE06's by our DFT code.", "As the Fermi level rises through the gap, the defect's charge goes from +2 to +1, then 0. (+2/+1) lies 2.53 eV above the valence-band top and 0.22 eV below the conduction-band bottom. (+1/0) lies 2.61 eV above the valence-band top and 0.13 eV below the conduction-band bottom. No negative state was found to be stable in the gap.", "Counting from the valence-band top, the study from r²SCAN's energies, in the same gap, has (+2/+1) at 2.43 eV; (+1/0) at 2.55 eV.", "At a charge of +2, its nearest Ga (at first 2.03 Å away) moves about 0.3 Å outwards, and its 3 nearest In (at first 2.13 to 2.22 Å away) move about 0.2 Å outwards. At a charge of +1, with one unpaired electron and 52% of the atoms' spin on three In and three O, its nearest Ga (at first 2.03 Å away) moves about 0.25 Å outwards, and its 3 nearest In (at first 2.13 to 2.22 Å away) move about 0.05 Å outwards. At a charge of 0, its nearest Ga (at first 2.03 Å away) moves about 0.2 Å outwards, and its 3 nearest In (at first 2.13 to 2.22 Å away) move about 0.05 Å inwards.", "No run was made at a negative charge, since the search stops where PBEsol shows no level of the defect's own for more electrons, so such a state isn't ruled out.", "The charge +1 is stable by only 0.04 eV, which is within this method's error, so it may not be stable at all. HSE06 often makes so wide a gap too narrow, by a few tenths of an eV or, in the widest, by over 2 eV, so levels may lie further from one edge or both than is given, and one just inside the true gap may be missed.", "The remaining notes are on the crystal's structure and ground state.", "Another structure of this formula, one from Alexandria in space group R-3, lies 19 meV per atom below the crystal."]}, "run_times": {"this_property": ["Our DFT code, r²SCAN single point (40 atoms, 3×3×3 k-mesh): 15 s on 4 vCPUs (Intel Xeon Platinum 8259CL).", "Our DFT code, HSE06 single point with band energies (40 atoms, 3×3×3 k-mesh, bands at 2 k-points): 2.5 min on 16 vCPUs (AMD EPYC).", "Our DFT code, r²SCAN single point with band energies (40 atoms, 32 k-points, bands at 4 k-points): 28 s on 4 vCPUs (AMD EPYC).", "Our DFT code, r²SCAN DFPT Γ-point phonons, permittivity and Born charges with their ground state (40 atoms, 32 k-points, 32-point k-mesh for the density and further k-points of its own for the field's response): 2.5 min on 16 vCPUs (AMD EPYC).", "pydefect, finite-size charge corrections, 8 runs: 2 to 4 s each on 4 vCPUs (AMD EPYC), summing to 22 s.", "Its runs, timed or not, include those on the perfect crystal, and the semilocal search for the defect's structures."]}}